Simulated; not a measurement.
{"formula": "Y2PtAl6Si4", "space_group": "R-3m", "property": "orbital make-up of the electronic states", "method": {"name": "r²SCAN, with Löwdin's projections of the states", "program": "our DFT code", "known_error": "In our tests on 61 crystals, our DFT code and VASP agreed within 0.05 eV on a centre and 1 point on a share nine times in ten, but another choice of orbitals often changes a share by 10 to 60% of itself, and typically moves a centre by 0.1 eV, or by 0.3 for an early metal's d and 0.7 for a metal's p."}, "notes": ["Our DFT code projects the states on free atoms' orbitals, made orthogonal by Löwdin's method, and our own script averages over energy, so counts and shares are approximate.", "A shell's centre is the mean energy of the middle 80% of its filled states, over all its element's atoms, and its marks are the means around their 10% and 90% points. Its count includes its share of the bonds, so a formally empty shell has one too.", "Energies are from the Fermi level, and states are counted down to −12 eV, or −17 for Y 4d, Al 3p and Si 3p. A shell may have gaps between its marks, so its centre is a mean and needn't be a level. Weight in a distant band can pull a mark far out, and the centre too.", "Densities of states are of both spins, and are converged to about 5%, except beside narrow peaks and in dips. Those at the Fermi level are averaged over about 0.1 eV, so beside a steep edge they take in its tail.", "The rest of the states lies in shells that aren't named, such as most elements' outer s, or in no orbital, as between the atoms. Most metals' empty p shells aren't projected on, so their neighbours' counts and shares take in part of that weight.", "The d shell of Y is wide enough to take in part of the neighbours' states, so its weight in the filled states and at the Fermi level can be too high.", "These states are calculated without spin–orbit coupling, which would split Pt 5d."], "values": {"filled_shells": {"Y 4d": {"electrons_per_atom": 2.1, "centre_eV": -2.97, "lower_mark_eV": -7.4, "upper_mark_eV": -0.6}, "Pt 5d": {"electrons_per_atom": 9.0, "centre_eV": -4.84, "lower_mark_eV": -6.2, "upper_mark_eV": -3.1}, "Al 3p": {"electrons_per_atom": 2.0, "centre_eV": -4.56, "lower_mark_eV": -9.3, "upper_mark_eV": -1.2}, "Si 3p": {"electrons_per_atom": 3.2, "centre_eV": -3.31, "lower_mark_eV": -6.2, "upper_mark_eV": -1.4}}, "states_at_the_fermi_level_per_eV_per_atom": 0.21, "mean_states_per_eV_per_atom_in_ranges_from_the_fermi_level": {"−1.5 to 0 eV": 0.24, "−0.3 to 0 eV": 0.21, "0 to 0.3 eV": 0.23, "0 to 1.5 eV": 0.37}, "shares_at_the_fermi_level_percent": {"Y 4d": 30, "Al 3p": 29, "Si 3p": 17, "Pt 5d": 3, "the rest": 21}, "states_at_the_fermi_level_per_eV_per_atom_of_its_element": {"Y 4d": 0.42, "Pt 5d": 0.076, "Al 3p": 0.13, "Si 3p": 0.12}}, "structure": {"cell": {"a": 4.149, "c": 50.914}, "sites": [["Y", "6c", 0, 0, 0.4336], ["Pt", "3a", 0, 0, 0], ["Al", "6c", 0, 0, 0.0495], ["Al", "6c", 0, 0, 0.1848], ["Al", "6c", 0, 0, 0.3183], ["Si", "6c", 0, 0, 0.1352], ["Si", "6c", 0, 0, 0.2664]], "relaxed_in": "r²SCAN", "starting_structure": "a calculated one, made by putting other elements into a structure from the Materials Project or the Crystallography Open Database and relaxing it with the learned potential PET-OMat"}, "ground_state": {"method": "r²SCAN", "program": "our DFT code", "energy_above_hull_meV_per_atom": 0, "magnetic_order": "none"}, "notes_on_the_results": {"notes": ["Within 1.5 eV of the Fermi level the density of states, per eV and atom and averaged over about 0.1 eV, is highest (0.54) at +1.40 eV. Within 1.5 eV of the Fermi level it is lowest (0.20) at −0.40 eV."]}, "run_times": {"this_property": ["Our DFT code, r²SCAN single point with density of states (13 atoms, 10×10×10 k-mesh, 18×18×18 k-mesh for the density of states): 57 s on 16 vCPUs (AMD EPYC)."]}}